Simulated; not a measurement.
{"what": "The least recoil energy that knocks SiH off a surface, as in sputtering and in the ion step of plasma atomic layer etching", "surface": "Si(110), with one H on each top Si atom", "kick": "It's given to the group SiH, led by its Si, along the outward normal.", "series": "Other records change the material, its ending, the modifier, its coverage, the kicked atoms or the angle.", "method": "Born–Oppenheimer molecular dynamics in plane-wave PAW DFT, with r²SCAN in VASP, a cutoff of 400 eV and no dipole correction. It has a shifted 2×2 mesh, Gaussian smearing of 0.08 eV, whose free energy it follows, and the PAW files H and Si.", "search": "The kicked atoms are given one common velocity, and the rest start still, at 0 K. Velocity Verlet moves them on VASP's forces, with no thermostat and a time step that keeps each move under about 0.1 Å. As bonds stretch, the electrons are solved again from spin-polarised starts, and a lower state is taken. A trial near the threshold then goes back to about where that state became the lower. The energy that it still gains is added to the outward motion of the kicked atoms and their ligands. A trial ends once the leading atom has turned back, or has come clear, with whatever it carries, by 2.5 Å more than the covalent radii's sum and at least 4 Å, or by 0.8 Å less once it's over the whole slab and pulled by under 0.2 eV/Å. One that does neither in 1.6 ps or 700 steps, or that nears the slab's next image, counts as not leaving. One that is clear counts as leaving if it has energy to spare. That is its kinetic energy along the normal, less the binding that remains and the numerical drift of the total energy, of which a hot molecule, or one with atoms that weren't kicked, is charged only its rise's share. The binding comes from the slab and the fragment calculated apart, each neutral and as it stands. Kicks are tried until one that takes it off and one that doesn't lie within 6%. That assumes that a stronger kick never does less, which can fail where the atom runs into others or can take them with it. Where that seemed likely, a weaker kick was tried too.", "limits": "This is one site and one direction, and counts only the first flight. What leaves is taken to be neutral, and the electrons stay in their lowest state that was found. Their total spin is free to change, which a real flight may be too quick for, and would then cost more. There are no vibrations, which would spread the threshold, and no spin–orbit coupling, which would lower it for a heavy open-shell atom. It isn't the ion energy at which sputtering begins, since an ion passes on only part of its energy, and that has to be turned outwards.", "check_against_measurements": "Three thresholds in r²SCAN were checked against electron-beam damage. A threshold's largest part is the energy to free an atom, which was checked by 24 elements' cohesive energies, without zero-point or spin–orbit terms. In r²SCAN those are a mean of 0.36 eV (6%) off, and the differences between elements 0.51 eV (25%), of which 94% have the right sign. The three thresholds meet the marks that were set beforehand, but those differences miss theirs, of 20%, so a comparison between elemental solids is rough. Si's own cohesive energy is 4.67 eV, 0.2% over its sublimation enthalpy at 298 K (CODATA, 1989). Its bonds to other elements weren't checked.", "slab": "H₂₄Si₆₀, over 125 Å². The slab was cut from the bulk crystal, with 5 atomic layers and an H-capped back. The lowest layer and its H are held. Its lattice is r²SCAN+rVV10's, from our DFT code. Its free atoms were relaxed in r²SCAN in VASP, to a largest force of 0.02 eV/Å.", "threshold_in_r²SCAN": {"eV": 10.3, "between_eV": [9.981, 10.53], "found": "as the middle of those two kicks, to within 2.7%", "the_Si_leaves_just_above_it_as": "SiH", "ratio_to_the_frozen_removal_energy": 1.4}, "the_kicked_atoms": {"about": "In r²SCAN, before the kick. Bonds are judged by distance, up to 1.25 times the covalent radii's sum, but none is counted between a compound's cations, and only one for an H on a non-metal. Bader's charges scatter by about 0.1 e between like atoms, and divide a bond between the host's own atoms unreliably.", "kicked_mass_Da": 29.1, "depth_of_the_Si_under_the_highest_atom_Å": 1.22, "bonds_to_the_rest_Å": {"Si–Si": [2.34, 2.34, 2.35]}, "bonds_within_the_group_Å": {"Si–H": [1.49]}, "Bader_charges_e": {"the_kicked_Si": 0.54, "the_whole_group": -0.07, "mean_of_the_atoms_that_hold_it": {"Si": 0.49}}, "the_slab's_gap_on_these_k_points_eV": 2.1}, "frozen_removal_energy": {"about": "The energy to take the kicked atoms far away with every atom frozen, theirs and the slab's, as single points on the r²SCAN structure. The slab and the free atoms are each neutral, and each the lowest that a few starting spins led to. The other methods start from r²SCAN's electronic states, and only rVV10 has long-range dispersion. Nothing relaxes, so it's more than a desorption energy.", "eV": {"r²SCAN": 7.3, "r²SCAN+rVV10": 7.47, "PBEsol": 7.33, "RPBE": 6.56, "HSE06": 7.37}, "the_methods": "agree that it costs energy", "spread_eV": 0.91, "spread_%_of_r²SCAN's": 12.5, "moments_in_r²SCAN_μB": {"free SiH": 1, "the slab that is left": 1.0}}, "trials_in_r²SCAN": [{"kick_eV": 9.981, "outcome": "the Si turned back", "after_fs": 179, "steps_calculated": 134, "highest_rise_of_the_group's_centre_Å": 3.62, "gained_by_changes_of_spin_state_eV": 0.04, "drift_of_the_total_energy_%_of_the_kick": -0.1}, {"kick_eV": 10.53, "outcome": "SiH leaves", "after_fs": 110, "steps_calculated": 93, "highest_rise_of_the_group's_centre_Å": 4.22, "kinetic_energy_along_the_normal_eV": 0.46, "binding_that_remains_eV": 0.11, "spare_eV": 0.35, "gained_by_changes_of_spin_state_eV": 0.01, "drift_of_the_total_energy_%_of_the_kick": -0.1}], "the_slowest_flight_that_left": {"about": "In r²SCAN, after the kick of 10.53 eV. The rise, the kinetic energy and the pull are along the normal, for the centre of mass of the kicked atoms with any ligands that hung on them, less any that have broken away. Their moment is that within the PAW spheres, which hold only part of it.", "columns": ["fs", "rise_Å", "kinetic_energy_eV", "the_cell's_potential_energy_eV", "pull_back_eV_per_Å", "moment_μB"], "rows": [[6.55, 0.54, 9.54, 0.98, 3.2, 0.0], [13.41, 1.05, 7.55, 2.75, 4.27, 0.0], [21.27, 1.57, 5.39, 4.57, 3.95, 0.2], [29.22, 2.0, 3.78, 5.99, 3.39, 0.26], [42.22, 2.57, 2.1, 6.7, 2.74, 0.19], [55.64, 3.01, 1.27, 7.33, 1.58, 0.09], [76.14, 3.53, 0.83, 8.43, 0.36, 0.2], [98.74, 4.01, 0.54, 8.49, 0.59, 0.23]], "hardest_pull_eV_per_Å": 4.37, "at_a_rise_of_Å": 1.31, "as_SiH_comes_clear": {"angle_from_the_normal_deg": 42, "kinetic_energy_of_its_sideways_motion_eV": 0.38, "kinetic_energy_of_its_rotation_and_vibration_eV": 0.4, "kinetic_energy_of_the_slab_eV": 0.84, "largest_move_of_an_atom_of_the_slab_Å": 0.46}}, "tests_of_the_method": {"The frozen removal energy in r²SCAN on a Γ-centred 3×3 mesh": {"eV": 7.29, "difference_eV": -0.01, "difference_%": -0.2}, "The frozen removal energy in r²SCAN with harder or semicore PAW files at 600 eV": {"eV": 7.3, "difference_eV": -0.01, "difference_%": -0.1}}, "structure": {"about": "In Å, with atoms counted from 0.", "cell": [[11.531, 0.0, 0.0], [0.0, 10.872, 0.0], [0.0, 0.0, 24.1]], "symbols": ["Si", "Si", "Si", "Si", "Si", "Si", "Si", "Si", "Si", "Si", "Si", "Si", "Si", "Si", "Si", "Si", "Si", "Si", "Si", "Si", "Si", "Si", "Si", "Si", "Si", "Si", "Si", "Si", "Si", "Si", "Si", "Si", "Si", "Si", "Si", "Si", "Si", "Si", "Si", "Si", "Si", "Si", "Si", "Si", "Si", "Si", "Si", "Si", "Si", "Si", "Si", "Si", "Si", "Si", "Si", "Si", "Si", "Si", "Si", "Si", "H", "H", "H", "H", "H", "H", "H", "H", "H", "H", "H", "H", "H", "H", "H", "H", "H", "H", "H", "H", "H", "H", "H", "H"], "positions": [[9.609, 4.077, 3.214], [9.609, 9.513, 3.214], [1.922, 4.077, 3.214], [1.922, 9.513, 3.214], [5.766, 4.077, 3.214], [5.766, 9.513, 3.214], [7.687, 0.0, 3.214], [7.687, 5.436, 3.214], [0.0, 0.0, 3.214], [0.0, 5.436, 3.214], [3.844, 0.0, 3.214], [3.844, 5.436, 3.214], [0.001, 6.794, 5.128], [0.0, 1.359, 5.127], [3.844, 6.794, 5.128], [3.844, 1.359, 5.128], [7.688, 6.794, 5.128], [7.688, 1.359, 5.128], [9.609, 2.718, 5.128], [9.609, 8.153, 5.128], [1.922, 2.717, 5.128], [1.923, 8.153, 5.128], [5.766, 2.718, 5.128], [5.766, 8.153, 5.128], [1.923, 9.512, 7.046], [1.923, 4.076, 7.047], [5.767, 9.512, 7.047], [5.766, 4.077, 7.047], [9.61, 9.513, 7.047], [9.61, 4.076, 7.048], [0.001, 5.435, 7.048], [0.001, -0.001, 7.044], [3.844, 5.435, 7.048], [3.844, -0.001, 7.047], [7.688, 5.435, 7.048], [7.689, 0.0, 7.048], [3.846, 1.358, 8.967], [3.844, 6.794, 8.967], [7.689, 1.359, 8.968], [7.689, 6.794, 8.968], [0.002, 1.357, 8.964], [0.001, 6.795, 8.968], [1.923, 8.155, 8.966], [1.924, 2.716, 8.966], [5.766, 8.153, 8.967], [5.767, 2.718, 8.967], [9.61, 8.154, 8.967], [9.612, 2.717, 8.968], [5.766, 4.085, 10.877], [5.766, 9.521, 10.877], [9.611, 4.085, 10.879], [9.61, 9.522, 10.879], [1.924, 4.083, 10.876], [1.923, 9.522, 10.877], [3.845, 10.863, 10.878], [3.845, 5.427, 10.878], [7.688, 10.863, 10.879], [7.689, 5.426, 10.879], [0.001, 10.864, 10.876], [0.003, 5.427, 10.878], [9.609, 3.203, 2.0], [9.609, 8.639, 2.0], [1.922, 3.203, 2.0], [1.922, 8.639, 2.0], [5.766, 3.203, 2.0], [5.766, 8.639, 2.0], [7.687, 0.874, 2.0], [7.687, 6.31, 2.0], [0.0, 0.874, 2.0], [0.0, 6.31, 2.0], [3.844, 0.874, 2.0], [3.844, 6.31, 2.0], [5.766, 3.211, 12.088], [5.766, 8.648, 12.089], [9.612, 3.214, 12.092], [9.613, 8.65, 12.092], [1.924, 3.212, 12.089], [1.923, 8.648, 12.088], [3.846, 0.864, 12.091], [3.841, 6.298, 12.091], [7.686, 0.863, 12.092], [7.69, 6.296, 12.093], [0.001, 0.872, 12.083], [0.005, 6.297, 12.092]], "held_atoms": [0, 1, 2, 3, 4, 5, 6, 7, 8, 9, 10, 11, 60, 61, 62, 63, 64, 65, 66, 67, 68, 69, 70, 71], "kicked_atoms": [48, 72], "direction_of_the_kick": [0, 0, 1], "moves_of_over_0.2_Å_by_the_end_of_the_trial_at_10.53_eV": {"Si 32": [0.03, 0.02, 0.25], "Si 34": [-0.03, 0.02, 0.25], "Si 37": [0.06, -0.22, 0.38], "Si 39": [-0.06, -0.22, 0.37], "Si 42": [0.1, -0.13, 0.12], "Si 44": [0.0, -0.17, 0.13], "Si 46": [-0.1, -0.13, 0.12], "Si 48": [0.0, 1.54, 4.23], "Si 50": [-0.06, -0.1, 0.19], "Si 52": [0.06, -0.1, 0.2], "Si 55": [0.05, 0.02, 0.46], "Si 57": [-0.05, 0.02, 0.45], "H 72": [0.04, 1.17, 3.99], "H 74": [0.11, -0.18, 0.12], "H 76": [-0.12, -0.18, 0.12], "H 79": [-0.21, 0.22, 0.26], "H 81": [0.18, 0.2, 0.27]}}, "run_times": ["r²SCAN relaxation in VASP (84 atoms): 414 s on 32 vCPUs (AMD EPYC).", "single point in VASP (r²SCAN), 7 runs (82 to 84 atoms): 140 to 965 s each on 32 vCPUs (AMD EPYC, Intel Xeon).", "single points of a free atom or molecule in VASP, in several spin states (r²SCAN), 3 runs (2 atoms): 34 to 59 s each on 16 vCPUs (AMD EPYC, Intel Xeon).", "a leg of a r²SCAN trajectory in VASP, 8 runs (84 atoms): 877 to 4,926 s each on 32 vCPUs (AMD EPYC, Intel Xeon).", "single points in VASP (r²SCAN, r²SCAN+rVV10, PBEsol, RPBE), 2 runs (82 to 84 atoms): 130 to 387 s each on 32 vCPUs (AMD EPYC, Intel Xeon).", "single points of a free atom or molecule in VASP, in several spin states (r²SCAN, r²SCAN+rVV10, PBEsol, RPBE) (2 atoms): 69 s on 16 vCPUs (AMD EPYC).", "r²SCAN single point in VASP, with Bader's charges by critic2 (84 atoms): 104 s on 32 vCPUs (AMD EPYC).", "single points in VASP (r²SCAN, HSE06), 2 runs (82 to 84 atoms): 703 to 1,198 s each on 32 vCPUs (AMD EPYC, Intel Xeon).", "single points of a free atom or molecule in VASP, in several spin states (r²SCAN, HSE06) (2 atoms): 117 s on 16 vCPUs (AMD EPYC)."]}